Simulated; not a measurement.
{"formula": "Cu3NiF6", "space_group": "P-1", "property": "relaxed structure and formation energy", "method": {"name": "r²SCAN+U (U = 2.4 eV on Ni)", "program": "dft", "known_error": "On oxides and halides with a U in our tests, it missed measured formation enthalpies by 0.03 eV per atom and volumes by 1% on average. Its competing phases and elements may have used any of our builds. Put on one zero, their energies agreed within 0.13 meV per atom in nine of ten, but about one magnetic run in fifty ended in another state."}, "notes": ["A learned potential took the relaxation's first steps, and DFT finished it. No distortion of lower symmetry was looked for, except any that an order of spins or orbitals brings, so the crystal may be unstable against one.", "The hull is built from a list of measured and predicted phases of these elements, in the same method. Most of those were relaxed by a learned potential and then loosely by DFT, which in a few left the potential's cell as it was.", "The energies of the metals with a U, and of O₂, F₂ and Cl₂, each have a shift that is fitted to measured formation enthalpies.", "In our tests on fluorides of Cr and Co, the method favoured the metal's higher valence by about 0.2 eV per metal atom, which bears on the energy above the hull.", "A label such as Cu1 counts that element's sites, in the structure's order.", "The formation energy is relative to fcc Cu, Ni's fitted energy and F₂'s fitted energy.", "r²SCAN+U can choose the wrong magnetic order, or give one to a crystal that really has none."], "caution": "Some of these results are doubtful; see the notes after them.", "structure": {"cell": {"a": 4.465, "b": 5.649, "c": 5.936, "alpha": 112.75, "beta": 99.4, "gamma": 89.95}, "sites": [["Cu", "1a", 0, 0, 0], ["Cu", "1c", 0, 0.5, 0], ["Cu", "1f", 0.5, 0, 0.5], ["Ni", "1g", 0, 0.5, 0.5], ["F", "2i", 0.2054, 0.1709, 0.3268], ["F", "2i", 0.2272, 0.6964, 0.3529], ["F", "2i", 0.2681, 0.6018, 0.828]], "relaxed_in": "r²SCAN+U (U = 2.4 eV on Ni)", "before_relaxation": {"source": "a calculated one from the Alexandria database", "space_group": "P-1", "cell": {"a": 4.662, "b": 5.644, "c": 6.042, "alpha": 112.49, "beta": 100.24, "gamma": 91.34}, "sites": [["Cu", "1a", 0, 0, 0], ["Cu", "1c", 0, 0.5, 0], ["Cu", "1f", 0.5, 0, 0.5], ["Ni", "1g", 0, 0.5, 0.5], ["F", "2i", 0.1832, 0.1608, 0.3336], ["F", "2i", 0.2452, 0.683, 0.3571], ["F", "2i", 0.2603, 0.6016, 0.8299]]}}, "values": {"formation_energy_eV_per_atom": -1.618, "energy_above_hull_meV_per_atom": 183, "band_gap_eV": 0.0, "states_at_fermi_level_per_eV_per_atom": 0.23, "unenhanced_sommerfeld_coefficient_mJ_per_K2_per_mol_of_atoms": 0.54, "density_g_per_cm3": 4.44, "volume_Å3_per_atom": 13.59, "magnetic_order": "antiferromagnetic", "kind_of_order_is_decided_in_this_method": false, "net_moment_μB_per_formula_unit": 0.0, "dimensions_of_bonding": 3, "is_polar": false, "nearest_neighbours_Å": {"Cu–F": 1.87, "Ni–F": 1.98}, "neighbours": {"Cu1": "4 F (2 at 1.87 and 2 at 2.48 Å, the nearest two 180° apart) and 2 Cu at 2.82 Å", "Cu2": "4 F (2 at 1.91 and 2 at 2.04 Å) and 2 Cu at 2.82 Å [CuF₄ square, angles 82 to 98°]", "Cu3": "4 F (2 at 1.92 and 2 at 2.01 Å) [CuF₄ square]", "Ni": "6 F (2 at 1.98, 2 at 2.02 and 2 at 2.05 Å) [NiF₆ octahedron, angles 81 to 99°]", "F1 and F2": "2 Cu at 1.87 to 2.04 Å and 1 Ni at 2.02 to 2.05 Å", "F3": "2 Cu at 1.91 and 2.48 Å and 1 Ni at 1.98 Å"}, "shortest_distances_of_other_pairs_Å": {"Cu–Ni": 2.97}, "lowest_mixture_of_other_formulas": [{"formula": "CuF2", "space_group": "P2_1/c", "share_of_atoms": 0.6, "formation_energy_eV_per_atom": -1.847, "structure_is_from": "the Materials Project"}, {"formula": "NiF2", "space_group": "P4_2/mnm", "share_of_atoms": 0.3, "formation_energy_eV_per_atom": -2.309, "structure_is_from": "the Materials Project"}, {"formula": "Cu", "share_of_atoms": 0.1}], "energy_above_that_mixture_meV_per_atom": 183}, "notes_on_the_results": {"notes": ["The states at the Fermi level are averaged over about 0.1 eV. Its bands overlap so little that this average may be what gives it most of them, so they and the Sommerfeld coefficient are only rough.", "Through their 4 F, Cu1 and Cu2 each share edges with 2 Ni, and corners with 4 Cu (Cu–F–Cu 79 to 132°). Through its 4 F, Cu3 shares corners with 4 Cu (Cu–F–Cu 123 to 132°) and 4 Ni. Through its 6 F, Ni shares edges with 4 Cu, and corners with 4 Cu.", "The magnetic order is undecided, since the lowest states are too close to rank with confidence.", "Occupations of the d shells' natural orbitals, out of 1 for each spin, with U = 2.4 eV on Ni: Ni, majority 1.00 × 5 and minority 1.00 × 3, 0.11, 0.10.", "The electrons with a U may settle in several states, and this is the lowest that a search found in this cell.", "Any gap is under 0.05 eV, as the valence and conduction bands touch or nearly do.", "The crystal comes out as a metal with its U, which suits insulators: a U favours moments, and an order of charges or orbitals that would open a gap can be missed."]}, "run_times": {"relaxation_and_ground_state": ["The learned potential PET-OMat, first guess at the structure, which DFT may not use (10 atoms): 12 s on 4 vCPUs (AMD EPYC).", "r²SCAN+U single point, 5 runs: from 15 s (10 atoms, 200 k-points, light settings) to 21 s (10 atoms, 80 k-points, spin-polarised) on 4 vCPUs (AMD EPYC), summing to 85 s.", "r²SCAN+U single point, 20 runs (spin-polarised): from 9 s (10 atoms, 200 k-points, light settings) to 1.7 min (20 atoms, 384 k-points) on 16 vCPUs, summing to 9.0 min.", "r²SCAN+U search for the lowest filling of the orbitals, 2 runs (spin-polarised, light settings): 17 s (20 atoms, 12 k-points) and 29 s (10 atoms, 24 k-points) on 4 vCPUs (AMD EPYC).", "r²SCAN+U relaxation, 2 runs (spin-polarised): 33 s (10 atoms, 288 k-points, 9 steps) and 43 s (20 atoms, 80 k-points, 8 steps) on 16 vCPUs (AMD EPYC).", "r²SCAN+U single point with band energies, 2 runs (20 atoms, 384 k-points, spin-polarised): 80 s (bands at 83 k-points) and 2.0 min (bands at 452 k-points) on 16 vCPUs (AMD EPYC).", "Together these used 3.8 vCPU-hours."]}}